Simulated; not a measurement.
{"film": "amorphous Sn–Zn oxide (Sn:Zn = 1:1)", "defect": "an oxygen vacancy", "series": "Oxygen vacancies in amorphous Sn–Zn oxide (Sn:Zn = 1:1), from site to site", "method": "Plane-wave PAW DFT in our DFT code, at the one k-point (¼, ¼, ¼) and at the film's own fixed lattice. r²SCAN found the structures, with the middle of a smooth cutoff at 330 eV in the searches and then at 540 eV. HSE06, DD-PBE0 and HISS are single points at those structures, at 510 eV. DD-PBE0 has 1/ε∞ = 0.263 of exact exchange, by the film's calculated ε∞, and HISS is a double range-separated hybrid. An even number of electrons was relaxed without spin, and then tested for a lower magnetic state in r²SCAN, but in the hybrids only at saddles with a narrow gap. \"HSE06, relaxed\" is no single point, but has each structure converged again in HSE06. At each charge DFT relaxed starting structures about the site, and for a full shell that stayed there a learned potential proposed more. The lowest form at the site was taken, which needn't be the lowest in the cell. Where hops were searched, it then settled, step by step, into any lower minimum that it reaches with its electrons kept, either over less than 0.2 eV or, if that minimum is no hop away, by a way no higher than its lowest hop. Values are for the settled form unless they say otherwise. A vacancy lies at that O site of the perfect film which is left over when all O are matched to those by the least movement, so it can move while trapped electrons stay on some of the same metals. An ionised one often settles at another site, and its main level then includes that move. Annealing, which wasn't done, would let an ionised one find lower sites and the glass close up further about it, and so raise its levels. Where no other start held two electrons, some moved metals or an O by 1 to 3 Å to make room for them, and how fast such a form arises is unknown. A formation energy has the Fermi level at the conduction edge, counts O from ½O₂ and H from ½H₂ at rest, and has Kumagai and Oba's correction for a charge's images. A level (q/q′) is the Fermi level at which those charges tie. Levels are counted from the same method's conduction edge in the perfect cell, with its atoms at rest, so a negative one is in the gap and a positive one in the band. That edge is at Γ, from a 2×2×2 mesh. Electrons that spread over more than a quarter of the atoms are the band's, and give no value. Atoms' shares and charges, lengths and harmonic wavenumbers are r²SCAN's. A free energy adds the ideal gas and three modes for each atom that comes or goes, and no other change in the film's vibrations or edges. To see whether the glass itself had relaxed, each full shell's form was undone, with any missing O put back in the best of up to 25 holes. A form one hop away wasn't, and may include such a gain. It's the end of one of the lowest few hops, and others may end lower. A metal counts as bonded to O and to H within 2.6 and 2.35 Å for Sn and 2.5 and 2.25 Å for Zn. A bond to O is broken or made if it passes that by 0.15 Å on both sides. Coordinates are in Å from the O, the vacant site, the H or the middle of two H.", "film's_making": "The film is modelled by 6 cubic and periodic cells of 155 atoms, with no surface and no hydrogen of their own. They're fully oxidised (Sn at +4, Zn at +2), so no cation dopes them, and they have no carriers. A learned potential cooled each from a melt, at 30 K/ps from 1,900 to 700 K, at no pressure. Its cations began mixed at random, and cells so small can't show whether they would separate. r²SCAN relaxed the cells to zero pressure, though a cube keeps a shear stress, mostly of 1 to 2 GPa, and aged them: it put a vacancy (neutral, and +2) or a proton at each O, or a hydride beside each metal atom, relaxed, undid that and relaxed again, and kept forms that were over 0.04 eV lower with no O–O or metal–metal bond. A wider search can still find lower ones. A sputtered or ALD film isn't made so, and its structure may differ.", "known_errors": "A random sample of defects was repeated, across some tens of amorphous oxides of In or Sn with various other cations. At the same structures, 34 r²SCAN levels differed in VASP by 0.03 eV, and 70 formation energies by 0.05 (root mean squares; 2 and 4% of the gap). From each method's conduction edge, 136 levels lay on average 0.53 eV higher in r²SCAN than in the RPA with G₀W₀'s edge, and 0.38 higher in HSE06 (20 and 14% of G₀W₀'s gap). DD-PBE0's and HISS's differed from the RPA's by 2 and 4% of it (root mean squares), though their gaps are 19 and 23% wider. None of those was a one-electron level, or that of a hydroxyl's own search. The following tests are of the same methods in amorphous In–Ga–Zn oxides, and not in this film. At 34 sites r²SCAN's search was repeated with twice the effort and another seed. Of their 60 forms, 49 kept their energy within 0.05 eV. Seven came out lower, by up to 0.4 eV (about 30% of r²SCAN's gap), and four higher, by up to 0.75. Forms in five compositions were relaxed again in cells eight times as large, in r²SCAN at the lower cutoff and with no new search. Some bare vacancies then gave their electrons to the band, and fell by 0.4 to 1.5 eV (30% of r²SCAN's gap or more), so the small cell can hold forms that a film wouldn't. They were all three neutral ones whose filled level lay within 0.3 eV of the conduction edge, three of 13 from there to 0.7, and seven of nine at +1 within 0.6, but none of 13 deeper forms. With electrons kept at the defect, 39 levels moved by 0.05 eV (root mean square; 4% of that gap), and 81 formation energies by 0.06, but 20 others, in which more than five atoms move over 0.5 Å, by 0.18 (15%). Where the ionised vacancy barely stays at its site, how far it settles depends on the search. ", "lab_check": "Nothing that this method gives for defects in this film has been checked against measurements. Against six measured amorphous oxides with Sn or Mg, HSE06's gaps were on average 31% too narrow, and HISS's and DD-PBE0's 12 and 15% off (root mean squares). What follows is of the same method in oxides of In, Ga and Zn alone. We found no measured thermodynamic level or formation energy of this defect in an amorphous film, so those and their trends with composition are unchecked. In crystalline ZnO, each method makes the vacancy deep, with no stable +1 charge, as is observed. Its filled level's depth there was 32% (1.0 eV) less than its absorption peak's energy in HSE06, which misses our bar of 0.8 eV, and 9 to 11% less in DD-PBE0 and HISS. With no bar set, 53 neutral vacancies' filled levels in amorphous InGaZnO₄ were compared with the mean optical depths of states in two sorts of transistor, which were put down to vacancies only by comparison with DFT. On average HSE06's were 17 and 31% too shallow, DD-PBE0's 36 and 13% too deep, and HISS's within 15%. HSE06's gap of amorphous InGaZnO₄ is 21% under measured ones, and DD-PBE0's and HISS's are 8 to 9% over.", "cell": {"atoms": "Sn31 Zn31 O93", "side_Å": 12.5, "film's_density_g/cm³": 6.2}, "site": "cell 1, site 134 (SnZn3), an O that was chosen at random, apart from its cell's others", "that_O_in_the_perfect_film": {"its_metals_(and_how_many_O_each_has)": "Zn at 1.91 Å (4 O), Zn at 2.08 Å (4 O), Sn at 2.13 Å (6 O), Zn at 2.14 Å (5 O)", "Bader_charge_e": -1.29, "electron's_potential_energy_over_the_mean_at_O_eV": 0.16, "atoms_within_3.5_Å_xyz": "O 0.00 0.00 0.00; Zn 1.80 0.50 -0.39; Zn -0.12 -1.85 -0.93; Sn -1.83 0.73 -0.80; Zn -1.05 0.40 1.82; O -1.63 -0.96 -1.88; O -1.79 1.97 0.88; O -0.67 2.25 -1.79; O 0.32 -0.53 2.89; O -0.32 -2.84 0.76; O -2.83 -0.49 0.75; O 1.89 2.66 -0.37; O 3.02 0.39 1.24; Zn 0.74 -2.34 2.30; O 2.52 0.75 -2.23"}, "cell's_gap_eV": {"r²SCAN": 1.24, "HSE06": 2.35, "DD-PBE0": 3.18, "HISS": 3.27, "HSE06, relaxed": 2.45}, "calculated_static_permittivity_in_the_correction": 13.5, "charges": [{"charge": "+2", "starting_structures": "28, of which 3 went to another place or bonding", "has_settled_at_another_O_site": {"its_metals_(and_how_many_O_each_has)": "Zn at 1.91 Å (5 O), Zn at 1.99 Å (4 O), Sn at 2.01 Å (6 O)", "Bader_charge_e": -1.26, "electron's_potential_energy_over_the_mean_at_O_eV": 0.47}, "from_the_chosen_site_Å": 2.66, "film's_change": {"furthest_move": "O by 2.03 Å", "move_over_0.5_Å": "5 O and 4 Zn", "bonds_broken": "2 Sn–O and 4 Zn–O", "bonds_made": "1 Sn–O and 5 Zn–O"}, "atoms_within_3.5_Å_xyz": "O 1.76 0.70 0.71; Sn 0.06 1.79 1.08; Zn -1.30 -1.77 -0.38; Zn 1.67 -1.31 0.74; O -0.73 0.38 2.35; O -1.33 2.25 -0.33; O 1.51 -0.29 -2.14; O 0.68 -2.50 -0.61; Zn 2.47 1.18 -1.34; O -1.51 -2.26 1.47; O -1.36 -1.41 -2.45; Zn -0.05 -0.20 -3.24; Zn -0.46 -1.55 2.96; O -3.15 -1.09 -0.56; O 1.02 3.32 0.05", "formation_energy_eV": {"r²SCAN": 2.49, "HSE06": 2.58, "DD-PBE0": 3.31, "HISS": 3.49, "HSE06, relaxed": 2.68}, "of_which_the_images'_correction_in_r²SCAN_eV": 0.33, "a_lower_form_one_hop_away": {"hop": "the vacancy moves", "barrier_in_r²SCAN_eV": 0.49, "formation_energy_eV": {"r²SCAN": 2.38, "HSE06": 2.65, "DD-PBE0": 3.4, "HISS": 3.87, "HSE06, relaxed": 2.76}}, "formation_energy_at_the_chosen_site,_before_it_settles_eV": {"r²SCAN": 2.5, "HSE06": 2.67, "DD-PBE0": 3.4, "HISS": 3.62, "HSE06, relaxed": 2.77}}, {"charge": "+1", "starting_structures": "6, of which 4 gave electrons to the conduction band", "trapped_electrons": {"of_the_highest_filled_level": "Sn with 4 O has 26% (and gains 0.57 e), Zn with 4 O has 7% (and gains 0.09 e)", "closest_of_those_metals": "Sn–Zn at 2.84 Å, against 2.76 in the perfect film"}, "film's_change": {"furthest_move": "Zn by 1.11 Å", "move_over_0.5_Å": "3 Zn and 5 O", "bonds_broken": "2 Sn–O and 4 Zn–O", "bonds_made": "2 Sn–O and 4 Zn–O"}, "trapped_electrons'_Kohn–Sham_level_eV": {"r²SCAN": -0.56, "HSE06": -1.17, "DD-PBE0": -1.94, "HISS": -1.78, "HSE06, relaxed": -1.25}, "formation_energy_eV": {"r²SCAN": 3.16, "HSE06": 3.21, "DD-PBE0": 3.59, "HISS": 3.86, "HSE06, relaxed": 3.28}, "of_which_the_images'_correction_in_r²SCAN_eV": 0.08}, {"charge": "0", "starting_structures": "35, of which 14 gave electrons to the conduction band", "trapped_electrons": {"of_the_highest_filled_level": "Sn with 4 O has 25% (and gains 0.95 e), Zn with 4 O has 8% (and gains 0.13 e)", "closest_of_those_metals": "Sn–Zn at 2.69 Å, against 2.76 in the perfect film"}, "film's_change": {"furthest_move": "O by 1.18 Å", "move_over_0.5_Å": "4 O and 3 Zn", "bonds_broken": "2 Sn–O and 4 Zn–O", "bonds_made": "2 Sn–O and 4 Zn–O"}, "atoms_within_3.5_Å_xyz": "Sn -1.79 0.68 -0.82; Zn -1.50 0.39 1.84; O -1.45 -1.02 -1.80; Zn -0.16 -2.35 -1.24; O 0.11 -0.46 2.74; Zn 2.79 0.13 -0.69; O -0.31 -2.81 0.67; O -0.66 2.28 -1.85; O 2.93 0.38 1.24; O -3.04 -0.59 0.90; Zn 0.71 -2.25 2.23; O 1.85 2.84 -0.44; Zn 1.63 0.75 3.00", "trapped_electrons'_Kohn–Sham_level_eV": {"r²SCAN": -0.32, "HSE06": -0.89, "DD-PBE0": -1.65, "HISS": -1.4, "HSE06, relaxed": -1.06}, "formation_energy_eV": {"r²SCAN": 3.06, "HSE06": 2.82, "DD-PBE0": 2.84, "HISS": 3.07, "HSE06, relaxed": 2.81}}], "level_(+2/0)_from_the_conduction_edge_eV": {"r²SCAN": 0.29, "HSE06": 0.12, "DD-PBE0": -0.24, "HISS": -0.21, "HSE06, relaxed": 0.07}, "that_level_with_the_lower_forms_one_hop_away_eV": {"r²SCAN": 0.34, "HSE06": 0.09, "DD-PBE0": -0.28, "HISS": -0.4, "HSE06, relaxed": 0.03}, "stable_charge_at_the_conduction_edge,_before_any_hop": {"r²SCAN": "+2", "HSE06": "+2", "DD-PBE0": "0", "HISS": "0", "HSE06, relaxed": "+2"}, "those_methods_agree_on_it": false, "levels_with_every_charge_at_the_chosen_site_eV": {"(+2/0)": {"r²SCAN": 0.28, "HSE06": 0.07, "DD-PBE0": -0.28, "HISS": -0.28, "HSE06, relaxed": 0.02}, "(+2/+1)": {"r²SCAN": 0.66, "HSE06": 0.54, "DD-PBE0": 0.19, "HISS": 0.25, "HSE06, relaxed": 0.51}, "(+1/0)": {"r²SCAN": -0.1, "HSE06": -0.39, "DD-PBE0": -0.75, "HISS": -0.8, "HSE06, relaxed": -0.46}}, "correlation_energy_U_there,_the_second_electron's_level_less_the_first's_eV": {"r²SCAN": -0.76, "HSE06": -0.92, "DD-PBE0": -0.94, "HISS": -1.04, "HSE06, relaxed": -0.97}, "notes": ["At charge +2, the film doesn't go back once the defect is undone, but in r²SCAN stays 0.16 eV over where it began.", "At charge +1, in r²SCAN, the highest filled level lies over the conduction edge or within 0.6 eV of it, so in a larger cell the band may take its electrons.", "At charge 0, the film doesn't go back once the defect is undone, but in r²SCAN stays 0.33 eV over where it began."], "note_on_the_runs": "A run of rough relaxations has up to four, with the time of all and the steps of the longest.", "run_times": ["rough r²SCAN relaxations of a search, in our DFT code, 51 runs (154 to 155 atoms): 62 to 1,946 s each on 4 vCPUs (AMD EPYC, Intel Xeon).", "relaxations with a learned potential, and not DFT, 2 runs (154 atoms): 6 s each on one shared H100.", "r²SCAN relaxation and single point, in our DFT code, 7 runs (154 to 155 atoms): 162 to 770 s each on 8 vCPUs (AMD EPYC, Intel Xeon).", "single points in HSE06, DD-PBE0, HISS, with the search for lower states, in our DFT code, 5 runs (154 to 155 atoms): 42 to 168 s each on one H100.", "HSE06 relaxation and single point, in our DFT code, 5 runs (154 to 155 atoms): 21 to 65 s each on one H100.", "the molecule O₂ in each method, in our DFT code (2 atoms): 215 s on 8 vCPUs (AMD EPYC).", "r²SCAN force constants by finite differences, in our DFT code (155 atoms): 163 s on 8 vCPUs (AMD EPYC).", "single points in r²SCAN, HSE06, DD-PBE0, HISS, with the search for lower states, in our DFT code (155 atoms): 123 s on one H100.", "single points in HSE06, with the search for lower states, in our DFT code (155 atoms): 35 s on one H100."]}